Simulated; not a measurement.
{"series": "A film of tetragonal (P4mm) PbZr₀.₅Ti₀.₅O₃ (001), 17 cation planes thick, ending in PbO, at the polar bulk's lattice, between two like electrodes", "what_changes": "both electrodes", "about": "These values are gathered from the members' own records, and the series may have further members that aren't given here. A pair of members is compared in the methods that have both. The methods disagree on it if two put it in opposite orders, each by more than any stated margin, and it's otherwise too close to tell if one is within that margin. Signs are counted likewise. A percentage is null where the mean size is within the margin. Agreement between methods doesn't show that they're right.", "quantities": [{"quantity": "the electron barrier at the top electrode, with the polarisation pointing towards it, with HSE06's band edges, in eV", "methods_and_checks": ["Each is a shorted, periodic stack at 0 K, relaxed in r²SCAN+rVV10 in VASP from one domain, with interfaces that the learned potential PET-MAD proposed. The other methods are single points on that structure. The electrodes are strained onto the film, by amounts and in cells that can differ between members. An alloy is one ordered arrangement. A stack with an electrode of pure Fe, Co or Ni has collinear spin, and any other has no spin, even if it's magnetic. A barrier is the distance from the Fermi level to the film's band edge, extrapolated to its outermost cations along the straight line of the electrostatic potential at its middle's atoms, whose slope is the field. In a polar (001) fluorite that line is fitted with a tail from each face, which falls to 31% a plane, so its field is the one that the middle would have without the faces' distortions. The values with HSE06's edges are r²SCAN+rVV10's, moved by HSE06's shift of the edge in the film's bulk, so for one bulk their changes are r²SCAN+rVV10's own. These ideal interfaces miss our marks against measured ones, which are rough, oxidised and full of defects. Our 52 barriers with HSE06's edges are a mean of 0.6 eV (28%) off, counting three that we couldn't calculate as wholly wrong, and their changes between electrodes 0.47 eV (94%), with 71% of signs right. In GaN the Fermi level always came out too near the valence band, by up to 1.2 eV. In our own tests, HSE06 in the whole stack differed from its edges alone by a mean of 0.15 eV, and by up to 0.7 (25%). An electrode twice as thick moved two stacks' barriers by up to 0.07 eV (3%), and Quantum ESPRESSO matched VASP's PBEsol barriers to a mean of 0.01 eV (under 1%). Faces of nearly the same energy can have very different barriers, and the search can miss a lower one. Between HfO₂, Hf₀.₅Zr₀.₅O₂ and ZrO₂ on one electrode, beyond the usual shift between those films, 30% of the barriers differed by over 0.25 eV (14% of their mean), and the worst by 2.5 eV, which can reverse the change on switching. So such a difference may come from the face that was found, and not from the film or electrode."], "members": [{"member": "Ag(001)", "note": "Its cell has 32 Å², with an electrode strained by up to 2%. Symmetry holds its faces, which may be at a saddle point. ", "HSE06's edges on r²SCAN+rVV10's line-up": 1.46}, {"member": "Al(001)", "note": "Its cell has 32 Å², with an electrode strained by up to 0%. Symmetry holds its faces, which may be at a saddle point. It has doubts on a distorted electrode and a band edge that may pin a lower method."}, {"member": "Au(001)", "note": "Its cell has 32 Å², with an electrode strained by up to 3%. Symmetry holds its faces, which may be at a saddle point. It has doubts on the k-mesh."}, {"member": "Co-ended CoAl(001)", "note": "Its cell has 32 Å², with an electrode strained by up to 0%. Symmetry holds its faces, which may be at a saddle point. It has doubts on spin and a band edge that may pin a lower method."}, {"member": "Cr(001)", "note": "Its cell has 32 Å², with an electrode strained by up to 0%. Symmetry holds its faces, which may be at a saddle point. It has doubts on spin, carriers that may spill into the film in r²SCAN+rVV10 and a barrier that electrons in the film probably pin."}, {"member": "Cu(001)", "note": "Its cell has 32 Å², with an electrode strained by up to 0%. It has no rotation axis, so its faces can slide as they relax. "}, {"member": "Ir(001)", "note": "Its cell has 32 Å², with an electrode strained by up to 4%. Symmetry holds its faces, which may be at a saddle point.", "HSE06's edges on r²SCAN+rVV10's line-up": 1.81}, {"member": "Ir-ended IrAl(001)", "note": "Its cell has 32 Å², with an electrode strained by up to 6%. Symmetry holds its faces, which may be at a saddle point."}, {"member": "IrO₂-ended SrIrO₃(001)", "note": "Its cell has 32 Å², with an electrode strained by up to 1%. Symmetry holds its faces, which may be at a saddle point. It has doubts on spin.", "HSE06's edges on r²SCAN+rVV10's line-up": 1.12}, {"member": "MoO₂-ended SrMoO₃(001)", "note": "Its cell has 32 Å², with an electrode strained by up to 0%. Symmetry holds its faces, which may be at a saddle point. It has doubts on the k-mesh and spin. ", "HSE06's edges on r²SCAN+rVV10's line-up": -0.1}, {"member": "NbO₂-ended SrNbO₃(001)", "note": "Its cell has 32 Å², with an electrode strained by up to 1%. Symmetry holds its faces, which may be at a saddle point. It has doubts on the k-mesh, spin and a barrier that electrons in the film probably pin. "}, {"member": "Ni(001)", "note": "Its cell has 32 Å², with an electrode strained by up to 3%. It has no rotation axis, so its faces can slide as they relax. ", "HSE06's edges on r²SCAN+rVV10's line-up": 1.39}, {"member": "Ni-ended NiAl(001)", "note": "Its cell has 32 Å², with an electrode strained by up to 1%. Symmetry holds its faces, which may be at a saddle point."}, {"member": "NiO₂-ended LaNiO₃(001)", "note": "Its cell has 32 Å², with an electrode strained by up to 5%. Symmetry holds its faces, which may be at a saddle point. It has doubts on spin. ", "HSE06's edges on r²SCAN+rVV10's line-up": 1.97}, {"member": "Pd(001)", "note": "Its cell has 32 Å², with an electrode strained by up to 2%. Symmetry holds its faces, which may be at a saddle point. ", "HSE06's edges on r²SCAN+rVV10's line-up": 2.33}, {"member": "Pt(001)", "note": "Its cell has 32 Å², with an electrode strained by up to 1%. Symmetry holds its faces, which may be at a saddle point."}, {"member": "Rh(001)", "note": "Its cell has 32 Å², with an electrode strained by up to 6%. It has no rotation axis, so its faces can slide as they relax. ", "HSE06's edges on r²SCAN+rVV10's line-up": 1.58}, {"member": "Rh-ended RhAl(001)", "note": "Its cell has 32 Å², with an electrode strained by up to 5%. Symmetry holds its faces, which may be at a saddle point.", "HSE06's edges on r²SCAN+rVV10's line-up": 1.32}, {"member": "RuO₂-ended SrRuO₃(001)", "note": "Its cell has 32 Å², with an electrode strained by up to 2%. Symmetry holds its faces, which may be at a saddle point. It has doubts on spin."}, {"member": "TiC(001)", "note": "Its cell has 32 Å², with an electrode strained by up to 8%. Symmetry holds its faces, which may be at a saddle point. It has doubts on carriers that may spill into the film in r²SCAN+rVV10."}, {"member": "TiN(001)", "note": "Its cell has 32 Å², with an electrode strained by up to 6%. Symmetry holds its faces, which may be at a saddle point. It has doubts on spin, carriers that may spill into the film in r²SCAN+rVV10 and a barrier that electrons in the film probably pin.", "HSE06's edges on r²SCAN+rVV10's line-up": 0.95}, {"member": "V(001)", "note": "Its cell has 32 Å², with an electrode strained by up to 5%. It has no rotation axis, so its faces can slide as they relax. It has doubts on spin. ", "HSE06's edges on r²SCAN+rVV10's line-up": 0.89}, {"member": "VN(001)", "note": "Its cell has 32 Å², with an electrode strained by up to 3%. Symmetry holds its faces, which may be at a saddle point. It has doubts on the k-mesh and spin. "}, {"member": "VO₂-ended SrVO₃(001)", "note": "Its cell has 32 Å², with an electrode strained by up to 4%. Symmetry holds its faces, which may be at a saddle point. It has doubts on spin and carriers that may spill into the film in r²SCAN+rVV10."}]}, {"quantity": "the electron barrier at the top electrode, with the polarisation pointing towards it, in eV", "methods_and_checks": ["Each is a shorted, periodic stack at 0 K, relaxed in r²SCAN+rVV10 in VASP from one domain, with interfaces that the learned potential PET-MAD proposed. The other methods are single points on that structure. The electrodes are strained onto the film, by amounts and in cells that can differ between members. An alloy is one ordered arrangement. A stack with an electrode of pure Fe, Co or Ni has collinear spin, and any other has no spin, even if it's magnetic. A barrier is the distance from the Fermi level to the film's band edge, extrapolated to its outermost cations along the straight line of the electrostatic potential at its middle's atoms, whose slope is the field. In a polar (001) fluorite that line is fitted with a tail from each face, which falls to 31% a plane, so its field is the one that the middle would have without the faces' distortions. These ideal interfaces miss our marks against measured ones, which are rough, oxidised and full of defects. Our 52 barriers with HSE06's edges are a mean of 0.6 eV (28%) off, counting three that we couldn't calculate as wholly wrong, and their changes between electrodes 0.47 eV (94%), with 71% of signs right. In GaN the Fermi level always came out too near the valence band, by up to 1.2 eV. In our own tests, HSE06 in the whole stack differed from its edges alone by a mean of 0.15 eV, and by up to 0.7 (25%). An electrode twice as thick moved two stacks' barriers by up to 0.07 eV (3%), and Quantum ESPRESSO matched VASP's PBEsol barriers to a mean of 0.01 eV (under 1%). Faces of nearly the same energy can have very different barriers, and the search can miss a lower one. Between HfO₂, Hf₀.₅Zr₀.₅O₂ and ZrO₂ on one electrode, beyond the usual shift between those films, 30% of the barriers differed by over 0.25 eV (14% of their mean), and the worst by 2.5 eV, which can reverse the change on switching. So such a difference may come from the face that was found, and not from the film or electrode."], "members": [{"member": "Ag(001)", "note": "Its cell has 32 Å², with an electrode strained by up to 2%. Symmetry holds its faces, which may be at a saddle point. ", "r²SCAN+rVV10": 1.16, "PBEsol": 0.98, "LDA": 0.92, "RPBE": 0.99, "TASK": 1.3}, {"member": "Al(001)", "note": "Its cell has 32 Å², with an electrode strained by up to 0%. Symmetry holds its faces, which may be at a saddle point. It has doubts on a distorted electrode and a band edge that may pin a lower method.", "r²SCAN+rVV10": 0.45}, {"member": "Au(001)", "note": "Its cell has 32 Å², with an electrode strained by up to 3%. Symmetry holds its faces, which may be at a saddle point. It has doubts on the k-mesh.", "r²SCAN+rVV10": 1.04, "PBEsol": 0.84, "LDA": 0.78, "RPBE": 0.86, "TASK": 1.22}, {"member": "Co-ended CoAl(001)", "note": "Its cell has 32 Å², with an electrode strained by up to 0%. Symmetry holds its faces, which may be at a saddle point. It has doubts on spin and a band edge that may pin a lower method.", "r²SCAN+rVV10": 0.5}, {"member": "Cr(001)", "note": "Its cell has 32 Å², with an electrode strained by up to 0%. Symmetry holds its faces, which may be at a saddle point. It has doubts on spin, carriers that may spill into the film in r²SCAN+rVV10 and a barrier that electrons in the film probably pin.", "PBEsol": 0.23, "RPBE": 0.23}, {"member": "Cu(001)", "note": "Its cell has 32 Å², with an electrode strained by up to 0%. It has no rotation axis, so its faces can slide as they relax. ", "r²SCAN+rVV10": 0.96, "RPBE": 0.79}, {"member": "Ir(001)", "note": "Its cell has 32 Å², with an electrode strained by up to 4%. Symmetry holds its faces, which may be at a saddle point.", "RPBE": 1.28, "TASK": 1.76}, {"member": "Ir-ended IrAl(001)", "note": "Its cell has 32 Å², with an electrode strained by up to 6%. Symmetry holds its faces, which may be at a saddle point.", "r²SCAN+rVV10": 1.32, "LDA": 0.98, "TASK": 1.52}, {"member": "IrO₂-ended SrIrO₃(001)", "note": "Its cell has 32 Å², with an electrode strained by up to 1%. Symmetry holds its faces, which may be at a saddle point. It has doubts on spin.", "r²SCAN+rVV10": 0.81, "PBEsol": 0.5, "TASK": 1.04}, {"member": "MoO₂-ended SrMoO₃(001)", "note": "Its cell has 32 Å², with an electrode strained by up to 0%. Symmetry holds its faces, which may be at a saddle point. It has doubts on the k-mesh and spin. ", "r²SCAN+rVV10": -0.4, "RPBE": -0.38, "TASK": -0.45}, {"member": "NbO₂-ended SrNbO₃(001)", "note": "Its cell has 32 Å², with an electrode strained by up to 1%. Symmetry holds its faces, which may be at a saddle point. It has doubts on the k-mesh, spin and a barrier that electrons in the film probably pin. ", "r²SCAN+rVV10": -0.38, "PBEsol": -0.38, "LDA": -0.4, "RPBE": -0.4}, {"member": "Ni(001)", "note": "Its cell has 32 Å², with an electrode strained by up to 3%. It has no rotation axis, so its faces can slide as they relax. ", "PBEsol": 0.9, "LDA": 0.85, "RPBE": 0.92}, {"member": "Ni-ended NiAl(001)", "note": "Its cell has 32 Å², with an electrode strained by up to 1%. Symmetry holds its faces, which may be at a saddle point.", "r²SCAN+rVV10": 0.78, "PBEsol": 0.59, "RPBE": 0.62}, {"member": "NiO₂-ended LaNiO₃(001)", "note": "Its cell has 32 Å², with an electrode strained by up to 5%. Symmetry holds its faces, which may be at a saddle point. It has doubts on spin. ", "r²SCAN+rVV10": 1.66, "PBEsol": 1.52}, {"member": "Pd(001)", "note": "Its cell has 32 Å², with an electrode strained by up to 2%. Symmetry holds its faces, which may be at a saddle point. ", "r²SCAN+rVV10": 2.02, "RPBE": 1.82, "TASK": 2.34}, {"member": "Pt(001)", "note": "Its cell has 32 Å², with an electrode strained by up to 1%. Symmetry holds its faces, which may be at a saddle point.", "r²SCAN+rVV10": 1.47, "PBEsol": 1.22, "RPBE": 1.25, "TASK": 1.76}, {"member": "Rh(001)", "note": "Its cell has 32 Å², with an electrode strained by up to 6%. It has no rotation axis, so its faces can slide as they relax. ", "LDA": 0.99, "TASK": 1.46}, {"member": "Rh-ended RhAl(001)", "note": "Its cell has 32 Å², with an electrode strained by up to 5%. Symmetry holds its faces, which may be at a saddle point.", "r²SCAN+rVV10": 1.01, "PBEsol": 0.79, "RPBE": 0.82, "TASK": 1.23}, {"member": "RuO₂-ended SrRuO₃(001)", "note": "Its cell has 32 Å², with an electrode strained by up to 2%. Symmetry holds its faces, which may be at a saddle point. It has doubts on spin.", "TASK": 0.95}, {"member": "TiC(001)", "note": "Its cell has 32 Å², with an electrode strained by up to 8%. Symmetry holds its faces, which may be at a saddle point. It has doubts on carriers that may spill into the film in r²SCAN+rVV10.", "r²SCAN+rVV10": 0.06, "PBEsol": -0.01}, {"member": "TiN(001)", "note": "Its cell has 32 Å², with an electrode strained by up to 6%. Symmetry holds its faces, which may be at a saddle point. It has doubts on spin, carriers that may spill into the film in r²SCAN+rVV10 and a barrier that electrons in the film probably pin.", "r²SCAN+rVV10": 0.65, "RPBE": 0.45, "TASK": 0.81}, {"member": "V(001)", "note": "Its cell has 32 Å², with an electrode strained by up to 5%. It has no rotation axis, so its faces can slide as they relax. It has doubts on spin. ", "r²SCAN+rVV10": 0.58}, {"member": "VN(001)", "note": "Its cell has 32 Å², with an electrode strained by up to 3%. Symmetry holds its faces, which may be at a saddle point. It has doubts on the k-mesh and spin. ", "LDA": 0.38}, {"member": "VO₂-ended SrVO₃(001)", "note": "Its cell has 32 Å², with an electrode strained by up to 4%. Symmetry holds its faces, which may be at a saddle point. It has doubts on spin and carriers that may spill into the film in r²SCAN+rVV10.", "r²SCAN+rVV10": 0.06, "RPBE": 0.0}]}, {"quantity": "the electron barrier at the top electrode, with the polarisation pointing away from it, with HSE06's band edges, in eV", "methods_and_checks": ["Each is a shorted, periodic stack at 0 K, relaxed in r²SCAN+rVV10 in VASP from one domain, with interfaces that the learned potential PET-MAD proposed. The other methods are single points on that structure. The electrodes are strained onto the film, by amounts and in cells that can differ between members. An alloy is one ordered arrangement. A stack with an electrode of pure Fe, Co or Ni has collinear spin, and any other has no spin, even if it's magnetic. A barrier is the distance from the Fermi level to the film's band edge, extrapolated to its outermost cations along the straight line of the electrostatic potential at its middle's atoms, whose slope is the field. In a polar (001) fluorite that line is fitted with a tail from each face, which falls to 31% a plane, so its field is the one that the middle would have without the faces' distortions. The values with HSE06's edges are r²SCAN+rVV10's, moved by HSE06's shift of the edge in the film's bulk, so for one bulk their changes are r²SCAN+rVV10's own. These ideal interfaces miss our marks against measured ones, which are rough, oxidised and full of defects. Our 52 barriers with HSE06's edges are a mean of 0.6 eV (28%) off, counting three that we couldn't calculate as wholly wrong, and their changes between electrodes 0.47 eV (94%), with 71% of signs right. In GaN the Fermi level always came out too near the valence band, by up to 1.2 eV. In our own tests, HSE06 in the whole stack differed from its edges alone by a mean of 0.15 eV, and by up to 0.7 (25%). An electrode twice as thick moved two stacks' barriers by up to 0.07 eV (3%), and Quantum ESPRESSO matched VASP's PBEsol barriers to a mean of 0.01 eV (under 1%). Faces of nearly the same energy can have very different barriers, and the search can miss a lower one. Between HfO₂, Hf₀.₅Zr₀.₅O₂ and ZrO₂ on one electrode, beyond the usual shift between those films, 30% of the barriers differed by over 0.25 eV (14% of their mean), and the worst by 2.5 eV, which can reverse the change on switching. So such a difference may come from the face that was found, and not from the film or electrode."], "members": [{"member": "Ag(001)", "note": "Its cell has 32 Å², with an electrode strained by up to 2%. Symmetry holds its faces, which may be at a saddle point. ", "HSE06's edges on r²SCAN+rVV10's line-up": 1.77}, {"member": "Al(001)", "note": "Its cell has 32 Å², with an electrode strained by up to 0%. Symmetry holds its faces, which may be at a saddle point. It has doubts on a distorted electrode and a band edge that may pin a lower method.", "HSE06's edges on r²SCAN+rVV10's line-up": 1.46}, {"member": "Au(001)", "note": "Its cell has 32 Å², with an electrode strained by up to 3%. Symmetry holds its faces, which may be at a saddle point. It has doubts on the k-mesh.", "HSE06's edges on r²SCAN+rVV10's line-up": 2.51}, {"member": "Co-ended CoAl(001)", "note": "Its cell has 32 Å², with an electrode strained by up to 0%. Symmetry holds its faces, which may be at a saddle point. It has doubts on spin and a band edge that may pin a lower method.", "HSE06's edges on r²SCAN+rVV10's line-up": 1.52}, {"member": "Cr(001)", "note": "Its cell has 32 Å², with an electrode strained by up to 0%. Symmetry holds its faces, which may be at a saddle point. It has doubts on spin, carriers that may spill into the film in r²SCAN+rVV10 and a barrier that electrons in the film probably pin."}, {"member": "Cu(001)", "note": "Its cell has 32 Å², with an electrode strained by up to 0%. It has no rotation axis, so its faces can slide as they relax. ", "HSE06's edges on r²SCAN+rVV10's line-up": 1.33}, {"member": "Ir(001)", "note": "Its cell has 32 Å², with an electrode strained by up to 4%. Symmetry holds its faces, which may be at a saddle point.", "HSE06's edges on r²SCAN+rVV10's line-up": 1.7}, {"member": "Ir-ended IrAl(001)", "note": "Its cell has 32 Å², with an electrode strained by up to 6%. Symmetry holds its faces, which may be at a saddle point."}, {"member": "IrO₂-ended SrIrO₃(001)", "note": "Its cell has 32 Å², with an electrode strained by up to 1%. Symmetry holds its faces, which may be at a saddle point. It has doubts on spin.", "HSE06's edges on r²SCAN+rVV10's line-up": 2.32}, {"member": "MoO₂-ended SrMoO₃(001)", "note": "Its cell has 32 Å², with an electrode strained by up to 0%. Symmetry holds its faces, which may be at a saddle point. It has doubts on the k-mesh and spin. ", "HSE06's edges on r²SCAN+rVV10's line-up": 1.11}, {"member": "NbO₂-ended SrNbO₃(001)", "note": "Its cell has 32 Å², with an electrode strained by up to 1%. Symmetry holds its faces, which may be at a saddle point. It has doubts on the k-mesh, spin and a barrier that electrons in the film probably pin. "}, {"member": "Ni(001)", "note": "Its cell has 32 Å², with an electrode strained by up to 3%. It has no rotation axis, so its faces can slide as they relax. ", "HSE06's edges on r²SCAN+rVV10's line-up": 1.46}, {"member": "Ni-ended NiAl(001)", "note": "Its cell has 32 Å², with an electrode strained by up to 1%. Symmetry holds its faces, which may be at a saddle point.", "HSE06's edges on r²SCAN+rVV10's line-up": 1.8}, {"member": "NiO₂-ended LaNiO₃(001)", "note": "Its cell has 32 Å², with an electrode strained by up to 5%. Symmetry holds its faces, which may be at a saddle point. It has doubts on spin. "}, {"member": "Pd(001)", "note": "Its cell has 32 Å², with an electrode strained by up to 2%. Symmetry holds its faces, which may be at a saddle point. ", "HSE06's edges on r²SCAN+rVV10's line-up": 2.08}, {"member": "Pt(001)", "note": "Its cell has 32 Å², with an electrode strained by up to 1%. Symmetry holds its faces, which may be at a saddle point.", "HSE06's edges on r²SCAN+rVV10's line-up": 2.24}, {"member": "Rh(001)", "note": "Its cell has 32 Å², with an electrode strained by up to 6%. It has no rotation axis, so its faces can slide as they relax. ", "HSE06's edges on r²SCAN+rVV10's line-up": 1.5}, {"member": "Rh-ended RhAl(001)", "note": "Its cell has 32 Å², with an electrode strained by up to 5%. Symmetry holds its faces, which may be at a saddle point.", "HSE06's edges on r²SCAN+rVV10's line-up": 1.73}, {"member": "RuO₂-ended SrRuO₃(001)", "note": "Its cell has 32 Å², with an electrode strained by up to 2%. Symmetry holds its faces, which may be at a saddle point. It has doubts on spin.", "HSE06's edges on r²SCAN+rVV10's line-up": 2.24}, {"member": "TiC(001)", "note": "Its cell has 32 Å², with an electrode strained by up to 8%. Symmetry holds its faces, which may be at a saddle point. It has doubts on carriers that may spill into the film in r²SCAN+rVV10.", "HSE06's edges on r²SCAN+rVV10's line-up": 1.77}, {"member": "TiN(001)", "note": "Its cell has 32 Å², with an electrode strained by up to 6%. Symmetry holds its faces, which may be at a saddle point. It has doubts on spin, carriers that may spill into the film in r²SCAN+rVV10 and a barrier that electrons in the film probably pin.", "HSE06's edges on r²SCAN+rVV10's line-up": 0.34}, {"member": "V(001)", "note": "Its cell has 32 Å², with an electrode strained by up to 5%. It has no rotation axis, so its faces can slide as they relax. It has doubts on spin. ", "HSE06's edges on r²SCAN+rVV10's line-up": 1.25}, {"member": "VN(001)", "note": "Its cell has 32 Å², with an electrode strained by up to 3%. Symmetry holds its faces, which may be at a saddle point. It has doubts on the k-mesh and spin. "}, {"member": "VO₂-ended SrVO₃(001)", "note": "Its cell has 32 Å², with an electrode strained by up to 4%. Symmetry holds its faces, which may be at a saddle point. It has doubts on spin and carriers that may spill into the film in r²SCAN+rVV10.", "HSE06's edges on r²SCAN+rVV10's line-up": 1.61}]}, {"quantity": "the electron barrier at the top electrode, with the polarisation pointing away from it, in eV", "methods_and_checks": ["Each is a shorted, periodic stack at 0 K, relaxed in r²SCAN+rVV10 in VASP from one domain, with interfaces that the learned potential PET-MAD proposed. The other methods are single points on that structure. The electrodes are strained onto the film, by amounts and in cells that can differ between members. An alloy is one ordered arrangement. A stack with an electrode of pure Fe, Co or Ni has collinear spin, and any other has no spin, even if it's magnetic. A barrier is the distance from the Fermi level to the film's band edge, extrapolated to its outermost cations along the straight line of the electrostatic potential at its middle's atoms, whose slope is the field. In a polar (001) fluorite that line is fitted with a tail from each face, which falls to 31% a plane, so its field is the one that the middle would have without the faces' distortions. These ideal interfaces miss our marks against measured ones, which are rough, oxidised and full of defects. Our 52 barriers with HSE06's edges are a mean of 0.6 eV (28%) off, counting three that we couldn't calculate as wholly wrong, and their changes between electrodes 0.47 eV (94%), with 71% of signs right. In GaN the Fermi level always came out too near the valence band, by up to 1.2 eV. In our own tests, HSE06 in the whole stack differed from its edges alone by a mean of 0.15 eV, and by up to 0.7 (25%). An electrode twice as thick moved two stacks' barriers by up to 0.07 eV (3%), and Quantum ESPRESSO matched VASP's PBEsol barriers to a mean of 0.01 eV (under 1%). Faces of nearly the same energy can have very different barriers, and the search can miss a lower one. Between HfO₂, Hf₀.₅Zr₀.₅O₂ and ZrO₂ on one electrode, beyond the usual shift between those films, 30% of the barriers differed by over 0.25 eV (14% of their mean), and the worst by 2.5 eV, which can reverse the change on switching. So such a difference may come from the face that was found, and not from the film or electrode."], "members": [{"member": "Ag(001)", "note": "Its cell has 32 Å², with an electrode strained by up to 2%. Symmetry holds its faces, which may be at a saddle point. ", "r²SCAN+rVV10": 1.47, "PBEsol": 1.33, "LDA": 1.28, "TASK": 1.67}, {"member": "Al(001)", "note": "Its cell has 32 Å², with an electrode strained by up to 0%. Symmetry holds its faces, which may be at a saddle point. It has doubts on a distorted electrode and a band edge that may pin a lower method.", "r²SCAN+rVV10": 1.16, "LDA": 0.86}, {"member": "Au(001)", "note": "Its cell has 32 Å², with an electrode strained by up to 3%. Symmetry holds its faces, which may be at a saddle point. It has doubts on the k-mesh.", "r²SCAN+rVV10": 2.21, "LDA": 1.88, "RPBE": 1.99}, {"member": "Co-ended CoAl(001)", "note": "Its cell has 32 Å², with an electrode strained by up to 0%. Symmetry holds its faces, which may be at a saddle point. It has doubts on spin and a band edge that may pin a lower method."}, {"member": "Cr(001)", "note": "Its cell has 32 Å², with an electrode strained by up to 0%. Symmetry holds its faces, which may be at a saddle point. It has doubts on spin, carriers that may spill into the film in r²SCAN+rVV10 and a barrier that electrons in the film probably pin."}, {"member": "Cu(001)", "note": "Its cell has 32 Å², with an electrode strained by up to 0%. It has no rotation axis, so its faces can slide as they relax. ", "PBEsol": 0.9, "LDA": 0.85, "RPBE": 0.92}, {"member": "Ir(001)", "note": "Its cell has 32 Å², with an electrode strained by up to 4%. Symmetry holds its faces, which may be at a saddle point.", "RPBE": 1.22, "TASK": 1.67}, {"member": "Ir-ended IrAl(001)", "note": "Its cell has 32 Å², with an electrode strained by up to 6%. Symmetry holds its faces, which may be at a saddle point.", "LDA": 0.97}, {"member": "IrO₂-ended SrIrO₃(001)", "note": "Its cell has 32 Å², with an electrode strained by up to 1%. Symmetry holds its faces, which may be at a saddle point. It has doubts on spin.", "r²SCAN+rVV10": 2.02, "PBEsol": 1.6, "LDA": 1.54, "RPBE": 1.69, "TASK": 2.42}, {"member": "MoO₂-ended SrMoO₃(001)", "note": "Its cell has 32 Å², with an electrode strained by up to 0%. Symmetry holds its faces, which may be at a saddle point. It has doubts on the k-mesh and spin. ", "r²SCAN+rVV10": 0.81, "LDA": 0.58, "RPBE": 0.69}, {"member": "NbO₂-ended SrNbO₃(001)", "note": "Its cell has 32 Å², with an electrode strained by up to 1%. Symmetry holds its faces, which may be at a saddle point. It has doubts on the k-mesh, spin and a barrier that electrons in the film probably pin. "}, {"member": "Ni(001)", "note": "Its cell has 32 Å², with an electrode strained by up to 3%. It has no rotation axis, so its faces can slide as they relax. ", "r²SCAN+rVV10": 1.16, "LDA": 1.04}, {"member": "Ni-ended NiAl(001)", "note": "Its cell has 32 Å², with an electrode strained by up to 1%. Symmetry holds its faces, which may be at a saddle point.", "r²SCAN+rVV10": 1.5, "LDA": 1.23, "RPBE": 1.32}, {"member": "NiO₂-ended LaNiO₃(001)", "note": "Its cell has 32 Å², with an electrode strained by up to 5%. Symmetry holds its faces, which may be at a saddle point. It has doubts on spin. ", "r²SCAN+rVV10": 3.1, "PBEsol": 2.61, "LDA": 2.54, "RPBE": 2.71}, {"member": "Pd(001)", "note": "Its cell has 32 Å², with an electrode strained by up to 2%. Symmetry holds its faces, which may be at a saddle point. ", "PBEsol": 1.56, "RPBE": 1.61}, {"member": "Pt(001)", "note": "Its cell has 32 Å², with an electrode strained by up to 1%. Symmetry holds its faces, which may be at a saddle point.", "r²SCAN+rVV10": 1.94, "LDA": 1.61, "RPBE": 1.71, "TASK": 2.31}, {"member": "Rh(001)", "note": "Its cell has 32 Å², with an electrode strained by up to 6%. It has no rotation axis, so its faces can slide as they relax. ", "r²SCAN+rVV10": 1.19, "LDA": 0.97}, {"member": "Rh-ended RhAl(001)", "note": "Its cell has 32 Å², with an electrode strained by up to 5%. Symmetry holds its faces, which may be at a saddle point.", "r²SCAN+rVV10": 1.43, "PBEsol": 1.25, "TASK": 1.69}, {"member": "RuO₂-ended SrRuO₃(001)", "note": "Its cell has 32 Å², with an electrode strained by up to 2%. Symmetry holds its faces, which may be at a saddle point. It has doubts on spin.", "r²SCAN+rVV10": 1.94, "PBEsol": 1.54, "RPBE": 1.64, "TASK": 2.3}, {"member": "TiC(001)", "note": "Its cell has 32 Å², with an electrode strained by up to 8%. Symmetry holds its faces, which may be at a saddle point. It has doubts on carriers that may spill into the film in r²SCAN+rVV10.", "r²SCAN+rVV10": 1.47, "PBEsol": 1.3, "RPBE": 1.34, "TASK": 1.76}, {"member": "TiN(001)", "note": "Its cell has 32 Å², with an electrode strained by up to 6%. Symmetry holds its faces, which may be at a saddle point. It has doubts on spin, carriers that may spill into the film in r²SCAN+rVV10 and a barrier that electrons in the film probably pin.", "LDA": 0.0, "TASK": 0.01}, {"member": "V(001)", "note": "Its cell has 32 Å², with an electrode strained by up to 5%. It has no rotation axis, so its faces can slide as they relax. It has doubts on spin. ", "r²SCAN+rVV10": 0.95, "PBEsol": 0.74, "RPBE": 0.78}, {"member": "VN(001)", "note": "Its cell has 32 Å², with an electrode strained by up to 3%. Symmetry holds its faces, which may be at a saddle point. It has doubts on the k-mesh and spin. ", "PBEsol": -0.13, "RPBE": -0.13}, {"member": "VO₂-ended SrVO₃(001)", "note": "Its cell has 32 Å², with an electrode strained by up to 4%. Symmetry holds its faces, which may be at a saddle point. It has doubts on spin and carriers that may spill into the film in r²SCAN+rVV10.", "r²SCAN+rVV10": 1.3, "RPBE": 1.12}]}, {"quantity": "the upward polarisation in the film's middle, as a share of the bulk's at the same strain, after relaxing from the upward state", "methods_and_checks": ["Each is a shorted, periodic stack at 0 K, relaxed in r²SCAN+rVV10 in VASP from one domain, with interfaces that the learned potential PET-MAD proposed. The other methods are single points on that structure. The electrodes are strained onto the film, by amounts and in cells that can differ between members. An alloy is one ordered arrangement. A stack with an electrode of pure Fe, Co or Ni has collinear spin, and any other has no spin, even if it's magnetic. The barriers' changes on switching also miss our mark. Eight are a mean of 0.7 eV (130%) from measured ones, which is worse than guessing no change. SrRuO₃'s screening length on BaTiO₃ is 2.1 and 3.4 times two measured ones. An electrode twice as thick moved two stacks' changes by 0.05 eV (14 and 10%). Faces of nearly the same energy can have very different barriers, and the search can miss a lower one. Between HfO₂, Hf₀.₅Zr₀.₅O₂ and ZrO₂ on one electrode, beyond the usual shift between those films, 30% of the barriers differed by over 0.25 eV (14% of their mean), and the worst by 2.5 eV, which can reverse the change on switching. So such a difference may come from the face that was found, and not from the film or electrode."], "members": [{"member": "Ag(001)", "note": "Its cell has 32 Å², with an electrode strained by up to 2%. Symmetry holds its faces, which may be at a saddle point. ", "r²SCAN+rVV10": 0.98}, {"member": "Al(001)", "note": "Its cell has 32 Å², with an electrode strained by up to 0%. Symmetry holds its faces, which may be at a saddle point. It has doubts on a distorted electrode and a band edge that may pin a lower method."}, {"member": "Au(001)", "note": "Its cell has 32 Å², with an electrode strained by up to 3%. Symmetry holds its faces, which may be at a saddle point. It has doubts on the k-mesh.", "r²SCAN+rVV10": 0.89}, {"member": "Co-ended CoAl(001)", "note": "Its cell has 32 Å², with an electrode strained by up to 0%. Symmetry holds its faces, which may be at a saddle point. It has doubts on spin and a band edge that may pin a lower method.", "r²SCAN+rVV10": 0.95}, {"member": "Cr(001)", "note": "Its cell has 32 Å², with an electrode strained by up to 0%. Symmetry holds its faces, which may be at a saddle point. It has doubts on spin, carriers that may spill into the film in r²SCAN+rVV10 and a barrier that electrons in the film probably pin."}, {"member": "Cu(001)", "note": "Its cell has 32 Å², with an electrode strained by up to 0%. It has no rotation axis, so its faces can slide as they relax. "}, {"member": "Ir(001)", "note": "Its cell has 32 Å², with an electrode strained by up to 4%. Symmetry holds its faces, which may be at a saddle point."}, {"member": "Ir-ended IrAl(001)", "note": "Its cell has 32 Å², with an electrode strained by up to 6%. Symmetry holds its faces, which may be at a saddle point."}, {"member": "IrO₂-ended SrIrO₃(001)", "note": "Its cell has 32 Å², with an electrode strained by up to 1%. Symmetry holds its faces, which may be at a saddle point. It has doubts on spin.", "r²SCAN+rVV10": 0.9}, {"member": "MoO₂-ended SrMoO₃(001)", "note": "Its cell has 32 Å², with an electrode strained by up to 0%. Symmetry holds its faces, which may be at a saddle point. It has doubts on the k-mesh and spin. ", "r²SCAN+rVV10": 0.9}, {"member": "NbO₂-ended SrNbO₃(001)", "note": "Its cell has 32 Å², with an electrode strained by up to 1%. Symmetry holds its faces, which may be at a saddle point. It has doubts on the k-mesh, spin and a barrier that electrons in the film probably pin. ", "r²SCAN+rVV10": 0.95}, {"member": "Ni(001)", "note": "Its cell has 32 Å², with an electrode strained by up to 3%. It has no rotation axis, so its faces can slide as they relax. "}, {"member": "Ni-ended NiAl(001)", "note": "Its cell has 32 Å², with an electrode strained by up to 1%. Symmetry holds its faces, which may be at a saddle point."}, {"member": "NiO₂-ended LaNiO₃(001)", "note": "Its cell has 32 Å², with an electrode strained by up to 5%. Symmetry holds its faces, which may be at a saddle point. It has doubts on spin. ", "r²SCAN+rVV10": 0.88}, {"member": "Pd(001)", "note": "Its cell has 32 Å², with an electrode strained by up to 2%. Symmetry holds its faces, which may be at a saddle point. "}, {"member": "Pt(001)", "note": "Its cell has 32 Å², with an electrode strained by up to 1%. Symmetry holds its faces, which may be at a saddle point.", "r²SCAN+rVV10": 0.97}, {"member": "Rh(001)", "note": "Its cell has 32 Å², with an electrode strained by up to 6%. It has no rotation axis, so its faces can slide as they relax. ", "r²SCAN+rVV10": 1.01}, {"member": "Rh-ended RhAl(001)", "note": "Its cell has 32 Å², with an electrode strained by up to 5%. Symmetry holds its faces, which may be at a saddle point.", "r²SCAN+rVV10": 0.98}, {"member": "RuO₂-ended SrRuO₃(001)", "note": "Its cell has 32 Å², with an electrode strained by up to 2%. Symmetry holds its faces, which may be at a saddle point. It has doubts on spin.", "r²SCAN+rVV10": 0.9}, {"member": "TiC(001)", "note": "Its cell has 32 Å², with an electrode strained by up to 8%. Symmetry holds its faces, which may be at a saddle point. It has doubts on carriers that may spill into the film in r²SCAN+rVV10.", "r²SCAN+rVV10": 0.88}, {"member": "TiN(001)", "note": "Its cell has 32 Å², with an electrode strained by up to 6%. Symmetry holds its faces, which may be at a saddle point. It has doubts on spin, carriers that may spill into the film in r²SCAN+rVV10 and a barrier that electrons in the film probably pin."}, {"member": "V(001)", "note": "Its cell has 32 Å², with an electrode strained by up to 5%. It has no rotation axis, so its faces can slide as they relax. It has doubts on spin. ", "r²SCAN+rVV10": 0.98}, {"member": "VN(001)", "note": "Its cell has 32 Å², with an electrode strained by up to 3%. Symmetry holds its faces, which may be at a saddle point. It has doubts on the k-mesh and spin. "}, {"member": "VO₂-ended SrVO₃(001)", "note": "Its cell has 32 Å², with an electrode strained by up to 4%. Symmetry holds its faces, which may be at a saddle point. It has doubts on spin and carriers that may spill into the film in r²SCAN+rVV10.", "r²SCAN+rVV10": 0.89}]}, {"quantity": "the top electrode's electron barrier with the polarisation pointing away from it, less that with it pointing towards it, in eV", "methods_and_checks": ["Each is a shorted, periodic stack at 0 K, relaxed in r²SCAN+rVV10 in VASP from one domain, with interfaces that the learned potential PET-MAD proposed. The other methods are single points on that structure. The electrodes are strained onto the film, by amounts and in cells that can differ between members. An alloy is one ordered arrangement. A stack with an electrode of pure Fe, Co or Ni has collinear spin, and any other has no spin, even if it's magnetic. A barrier is the distance from the Fermi level to the film's band edge, extrapolated to its outermost cations along the straight line of the electrostatic potential at its middle's atoms, whose slope is the field. In a polar (001) fluorite that line is fitted with a tail from each face, which falls to 31% a plane, so its field is the one that the middle would have without the faces' distortions. A cubic electrode on a perovskite starts from one registry in both polarities, and otherwise each polarity has its own lowest interfaces. A change in their bonding can outweigh the imperfect screening, and reverse the sign. The barriers' changes on switching also miss our mark. Eight are a mean of 0.7 eV (130%) from measured ones, which is worse than guessing no change. SrRuO₃'s screening length on BaTiO₃ is 2.1 and 3.4 times two measured ones. An electrode twice as thick moved two stacks' changes by 0.05 eV (14 and 10%). Faces of nearly the same energy can have very different barriers, and the search can miss a lower one. Between HfO₂, Hf₀.₅Zr₀.₅O₂ and ZrO₂ on one electrode, beyond the usual shift between those films, 30% of the barriers differed by over 0.25 eV (14% of their mean), and the worst by 2.5 eV, which can reverse the change on switching. So such a difference may come from the face that was found, and not from the film or electrode."]}, {"quantity": "the top electrode's effective screening length, in Å", "methods_and_checks": ["Each is a shorted, periodic stack at 0 K, relaxed in r²SCAN+rVV10 in VASP from one domain, with interfaces that the learned potential PET-MAD proposed. The other methods are single points on that structure. The electrodes are strained onto the film, by amounts and in cells that can differ between members. An alloy is one ordered arrangement. A stack with an electrode of pure Fe, Co or Ni has collinear spin, and any other has no spin, even if it's magnetic. A barrier is the distance from the Fermi level to the film's band edge, extrapolated to its outermost cations along the straight line of the electrostatic potential at its middle's atoms, whose slope is the field. In a polar (001) fluorite that line is fitted with a tail from each face, which falls to 31% a plane, so its field is the one that the middle would have without the faces' distortions. The effective screening length is ε₀ times the barrier's change on switching, over the displacement field's. A cubic electrode on a perovskite starts from one registry in both polarities, and otherwise each polarity has its own lowest interfaces. A change in their bonding can outweigh the imperfect screening, and reverse the sign. The barriers' changes on switching also miss our mark. Eight are a mean of 0.7 eV (130%) from measured ones, which is worse than guessing no change. SrRuO₃'s screening length on BaTiO₃ is 2.1 and 3.4 times two measured ones. An electrode twice as thick moved two stacks' changes by 0.05 eV (14 and 10%). Faces of nearly the same energy can have very different barriers, and the search can miss a lower one. Between HfO₂, Hf₀.₅Zr₀.₅O₂ and ZrO₂ on one electrode, beyond the usual shift between those films, 30% of the barriers differed by over 0.25 eV (14% of their mean), and the worst by 2.5 eV, which can reverse the change on switching. So such a difference may come from the face that was found, and not from the film or electrode."]}, {"quantity": "the field along the polarisation, in MV/cm", "methods_and_checks": ["Each is a shorted, periodic stack at 0 K, relaxed in r²SCAN+rVV10 in VASP from one domain, with interfaces that the learned potential PET-MAD proposed. The other methods are single points on that structure. The electrodes are strained onto the film, by amounts and in cells that can differ between members. An alloy is one ordered arrangement. A stack with an electrode of pure Fe, Co or Ni has collinear spin, and any other has no spin, even if it's magnetic. A barrier is the distance from the Fermi level to the film's band edge, extrapolated to its outermost cations along the straight line of the electrostatic potential at its middle's atoms, whose slope is the field. In a polar (001) fluorite that line is fitted with a tail from each face, which falls to 31% a plane, so its field is the one that the middle would have without the faces' distortions. A cubic electrode on a perovskite starts from one registry in both polarities, and otherwise each polarity has its own lowest interfaces. A change in their bonding can outweigh the imperfect screening, and reverse the sign. The barriers' changes on switching also miss our mark. Eight are a mean of 0.7 eV (130%) from measured ones, which is worse than guessing no change. SrRuO₃'s screening length on BaTiO₃ is 2.1 and 3.4 times two measured ones. An electrode twice as thick moved two stacks' changes by 0.05 eV (14 and 10%). Faces of nearly the same energy can have very different barriers, and the search can miss a lower one. Between HfO₂, Hf₀.₅Zr₀.₅O₂ and ZrO₂ on one electrode, beyond the usual shift between those films, 30% of the barriers differed by over 0.25 eV (14% of their mean), and the worst by 2.5 eV, which can reverse the change on switching. So such a difference may come from the face that was found, and not from the film or electrode."]}]}